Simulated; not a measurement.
{"formula": "Ag2SiS3", "space_group": "P2_1/c", "property": "core-level shift in X-ray photoemission", "of": {"line": "Ag 3d", "reference": "silver, in space group 225"}, "method": {"name": "r²SCAN without spin–orbit coupling, with a core electron taken out of one atom in a supercell of 48 atoms, and the valence electrons relaxed (ΔSCF). Our own script subtracts the reference crystal's result", "program": "VASP 6.6.1, with our DFT code and pydefect 0.10.1 for a charged supercell's images", "known_error": "In our tests on 31 lines of mostly covalent crystals with a gap and no oxygen or halogen, it missed the measured shifts by 0.3 eV on average, usually too high, and by about 0.9 in diamond, AlN and ZnS, while in ionic oxides most shifts were about 1 eV too high."}, "notes": ["The hole leaves the supercell charged. The screening part includes a correction of +0.34 eV for its periodic images, with the electrons' permittivity of 5.6 to 5.9 that our DFT code gives in r²SCAN.", "Counted from the valence band's top, as the known error's measurements of such crystals are too, a shift tells as much of that top as of the atom's charge. Counted from the Fermi level, as most spectra are, the line would lie higher by up to that top's real distance from the conduction band. The top is r²SCAN's, whose error differs between kinds of state, so a small shift between two crystals with unlike tops may be the functional's.", "The sites of Ag are numbered as the structure lists them, and a value without a site is the mean over its atoms.", "A positive shift is a higher binding energy than the reference's. The initial-state part is from the level's depth in the ground state, and the screening part is positive where the hole is screened less well than in the reference. Satellites, vibrations and surfaces are left out.", "The level's depth is from the crystal's own cell, and the screening part from two runs of the supercell with the same settings, with the hole and without. There the hole's atom is a species of its own, and the others may have softer PAW files.", "The reference was calculated at its measured structure.", "The remaining notes are on the crystal's structure and ground state.", "r²SCAN puts Cu's and Ag's filled d levels too high, so such a compound's gap is typically 0.6 to 1.1 eV too narrow, and can close."], "caution": "The crystal's structure or ground state is in some doubt; see the notes after the results.", "structure": {"cell": {"a": 6.642, "b": 6.657, "c": 13.241, "beta": 118.19}, "sites": [["Ag", "4e", 0.0089, 0.1092, 0.3931], ["Ag", "4e", 0.2559, 0.5299, 0.7522], ["Si", "4e", 0.3447, 0.6547, 0.4995], ["S", "4e", 0.0589, 0.7499, 0.3485], ["S", "4e", 0.3478, 0.1705, 0.0199], ["S", "4e", 0.391, 0.7035, 0.1501]], "relaxed_in": "r²SCAN", "starting_structure": "a calculated one from the Materials Project"}, "values": {"binding_energy_from_the_valence_band_top_eV": 367.52, "binding_energy_shift_eV": -0.78, "initial_state_part_eV": -1.79, "screening_part_eV": 1.01, "binding_energy_from_the_valence_band_top_by_site_eV": {"Ag1": 367.64, "Ag2": 367.4}, "binding_energy_shift_by_site_eV": {"Ag1": -0.66, "Ag2": -0.9}, "initial_state_part_by_site_eV": {"Ag1": -1.65, "Ag2": -1.93}, "screening_part_by_site_eV": {"Ag1": 1.0, "Ag2": 1.03}, "counted_from": "the valence band's top", "reference_counted_from": "the Fermi level"}, "ground_state": {"method": "r²SCAN", "program": "our DFT code", "energy_above_hull_meV_per_atom": 3, "magnetic_order": "none"}, "notes_on_the_results": {"notes": ["The remaining notes are on the crystal's structure and ground state.", "Learned potentials relaxed some other structures of this formula and put them higher, and DFT didn't calculate them, so one may still be lower."]}, "run_times": {"this_property": ["Our DFT code, r²SCAN DFPT permittivity and Born charges with their ground state (24 atoms, 36 k-points, 256-point k-mesh for the field's response in a reduced basis): 7.1 min on 16 vCPUs (AMD EPYC).", "pydefect, image-charge correction: 2 s on 4 vCPUs (Intel Xeon).", "Its runs, timed or not, include those on its reference."]}}